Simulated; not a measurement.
{"formula": "Ba2MgGe2O7", "space_group": "P-42_1m", "property": "point defect", "of": {"defect": "N on O's site", "site": ["O", "2c", 0, 0.5, 0.8394]}, "method": {"name": "HSE06 supercell at one k-point, with the atoms held where r²SCAN left them after a search in PBEsol, and corrected for its size", "program": "VASP 6.6.1, with our DFT code for the band gap and the permittivities, and pydefect 0.10.1 for the correction"}, "notes": ["Each charge's spin was chosen at a k-point that splits degenerate levels, and in PBEsol unless another came close there, so a higher one may be the true one. Only the nearest neighbours are listed, so longer bonds may be left out.", "The remaining notes are on the crystal's structure and ground state.", "The gap in r²SCAN is typically 20 to 30% too narrow, by our tests."], "caution": "Some of these results are doubtful; see the notes after them.", "values": {"host_band_gap_eV": 5.52, "stable_charges": [1, 0, -1], "transition_levels": [{"charges": "+1/0", "above_valence_band_eV": 0.73, "below_conduction_band_eV": 4.79}, {"charges": "0/-1", "above_valence_band_eV": 2.43, "below_conduction_band_eV": 3.08}]}, "structure": {"cell": {"a": 8.388, "c": 5.562}, "sites": [["Ba", "4e", 0.1651, 0.6651, 0.4911], ["Mg", "2a", 0, 0, 0], ["Ge", "4e", 0.3589, 0.8589, 0.0421], ["O", "2c", 0, 0.5, 0.8394], ["O", "4e", 0.3612, 0.8612, 0.7315], ["O", "8f", 0.0792, 0.1829, 0.8142]], "relaxed_in": "r²SCAN", "starting_structure": "a calculated one from the Materials Project"}, "ground_state": {"method": "r²SCAN", "program": "our DFT code", "energy_above_hull_meV_per_atom": 0, "magnetic_order": "none"}, "notes_on_the_results": {"notes": ["Charges from +1 to −1 were calculated, in a supercell of 48 atoms whose images lie 10.1 Å apart. There, at one mean-value k-point, away from Γ, VASP relaxed 13 defect structures with PBEsol, and then, with r²SCAN, the best at each charge that the defect held. A relaxation stops, often at its first step in the second functional, once it is predicted to gain under 4 meV more in the first or 8 meV in the second, and that gain is counted. One that runs out of steps may have up to 50 meV left. The size correction (after Kumagai and Oba) uses a static permittivity of 7.7 to 8.9 by axis. Of three sites it is on the one that is lowest at a charge of −1, by 0.74 and 0.77 eV in PBEsol. Its other charges were started only there, and on another site its levels may differ.", "VASP then ran HSE06 on three of the defect's structures and on the perfect cell, with the atoms held. Those are the states that were stable in r²SCAN or might become so, and the hybrid hasn't tested any other charge. The valence-band top is the perfect cell's highest level, moved by r²SCAN's step from its k-point to the true top, and the gap of 5.5 eV is HSE06's by our DFT code.", "As the Fermi level rises through the gap, the defect's charge goes from +1 to 0, then −1. (+1/0) lies 0.73 eV above the valence-band top and 4.79 eV below the conduction-band bottom. (0/−1) lies 2.43 eV above the valence-band top and 3.08 eV below the conduction-band bottom.", "Counting from the valence-band top, the study from r²SCAN's energies, in the same gap, has (+1/0) at 0.89 eV; (0/−1) at 2.51 eV.", "At a charge of −1, it has 2 Ge at 1.78 Å, where O had 2 Ge at 1.80 Å. At a charge of 0, with one unpaired electron and 76% of the atoms' spin on one N, it has 2 Ge at 1.85 Å, where O had 2 Ge at 1.80 Å. At a charge of +1, with two unpaired electrons and 70% of the atoms' spin on one N, it has 2 Ge at 1.91 Å, where O had 2 Ge at 1.80 Å, and lies 0.3 Å off the site.", "In the study in r²SCAN, the last hole at a charge of +1 is bound hardly more deeply, if at all, than one that traps itself in the perfect crystal, which gains 0.82 eV with its self-interaction avoided. So it may belong or pass to the host, and that charge may not be stable. HSE06 often makes so wide a gap too narrow, by a few tenths of an eV or, in the widest, by over 2 eV, so levels may lie further from one edge or both than is given, and one just inside the true gap may be missed."], "on_the_method": {"known_error": "Only two deep acceptors' levels were checked, which were 0.06 and 0.13 eV deeper than measured."}}, "run_times": {"this_property": ["Our DFT code, r²SCAN single point (24 atoms, 24 k-points): 16 s on 4 vCPUs (AMD EPYC).", "Our DFT code, HSE06 single point with band energies (24 atoms, 16 k-points, bands at 1 k-point): 65 s on 16 vCPUs (AMD EPYC).", "Our DFT code, r²SCAN single point with band energies (24 atoms, 54 k-points, bands at 4 k-points): 25 s on 4 vCPUs (AMD EPYC).", "Our DFT code, r²SCAN DFPT Γ-point phonons, permittivity and Born charges with their ground state (24 atoms, 24 k-points, further k-points of its own for the field's response): 76 s on 16 vCPUs (AMD EPYC).", "pydefect, finite-size charge corrections, 14 runs: 2 to 3 s each on 4 vCPUs (AMD EPYC), summing to 32 s.", "Its runs, timed or not, include those on the perfect crystal, and the semilocal search for the defect's structures."]}}